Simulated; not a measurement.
{"formula": "MgS2O7", "space_group": "P-1", "property": "point defect", "of": {"defect": "Li on Mg's site", "site": ["Mg", "1a", 0, 0, 0]}, "method": {"name": "r²SCAN supercell at one k-point, searched from several starting structures in PBEsol, relaxed in VASP, given its energies by single points in our DFT code, corrected for its size, and set against HSE06's band edges", "program": "VASP 6.6.1 for the supercells' structures, with our DFT code for their energies, our DFT code for the band edges and the permittivity, and pydefect 0.10.1 for the correction", "known_error": "Twenty-four acceptors' levels were 0.26 eV from measured ones on average, and mostly too deep, and localised holes were up to 0.8 eV too deep; formation energies were 0.5 eV off for Schottky and Frenkel pairs, nearly all in halides, and a like calculation of neutral oxygen vacancies was 0.8 eV off. All those tests but the oxygen vacancies' had VASP's energies for the supercells, and not our DFT code's. The cells weren't relaxed again in our DFT code, which would usually change the energies only slightly. A capture's relaxation and emission peak are more sensitive to that."}, "notes": ["Charges from +1 to −1 were calculated, in a supercell of 60 atoms whose images lie 9.6 Å apart. There, at one mean-value k-point, away from Γ, VASP relaxed nine defect structures with PBEsol, and then, with r²SCAN, the best at each charge that the defect held. A relaxation stops, often at its first step in the second functional, once it is predicted to gain under 4 meV more in the first or 8 meV in the second, and that gain is counted. One that runs out of steps may have up to 50 meV left. The size correction (after Kumagai and Oba) uses a static permittivity of 3.8 to 5.1 by axis. Of two sites it is on the one that is lowest at a charge of −1, by 0.10 eV in PBEsol. Its other charges were started only there, and on another site its levels may differ.", "The remaining notes are on the crystal's structure and ground state.", "The gap in r²SCAN is typically 20 to 30% too narrow, by our tests."], "caution": "Some of these results are doubtful; see the notes after them.", "values": {"host_band_gap_eV": 7.86, "stable_charges": [0, -1], "further_charges_may_be_stable": true, "transition_levels": [{"charges": "0/-1", "above_valence_band_eV": 2.08, "below_conduction_band_eV": 5.79, "kind": "hole localised at the defect"}], "formation_energy_with_fermi_level_at_valence_band_top_eV": {"0": 0.78, "-1": 2.86}, "formation_energy_with_fermi_level_in_mid_gap_eV": -1.07, "growth_for_these_energies": {"favours_the_defect": "most", "chemical_potentials_from_elements_at_0_K_eV": {"Li": -4.67, "Mg": -7.79}, "in_equilibrium_with": ["O₂ gas at 1000 K and 1 bar", "solid Li₂S₅O₁₆ from OQMD", "solid Li₂S₂O₇ from the Materials Project"]}, "unpaired_electrons": {"0": 1, "-1": 0}, "capture_of_a_carrier": {"charge_before": 0, "captures": "electron", "zero_phonon_line_eV": 5.79, "relaxation_energy_eV": 1.57, "mean_phonon_energy_meV": 94, "huang_rhys_factor": 16.7, "classical_barrier_to_nonradiative_capture_eV": 2.82, "emission_peak_if_radiative_eV": 4.21, "emission_width_at_300_K_eV": 0.93}}, "structure": {"cell": {"a": 4.912, "b": 6.978, "c": 8.241, "alpha": 92.39, "beta": 94.72, "gamma": 105.92}, "sites": [["Mg", "1a", 0, 0, 0], ["Mg", "1h", 0.5, 0.5, 0.5], ["S", "2i", 0.0032, 0.6427, 0.2661], ["S", "2i", 0.3689, 0.7506, 0.811], ["O", "2i", 0.0885, 0.8072, 0.1643], ["O", "2i", 0.1597, 0.3208, 0.6034], ["O", "2i", 0.159, 0.8596, 0.8199], ["O", "2i", 0.2175, 0.5245, 0.8624], ["O", "2i", 0.2308, 0.5571, 0.3155], ["O", "2i", 0.3969, 0.1894, 0.0633], ["O", "2i", 0.4464, 0.7294, 0.6469]], "relaxed_in": "r²SCAN", "starting_structure": "a calculated one from the Materials Project"}, "ground_state": {"method": "r²SCAN", "program": "our DFT code", "energy_above_hull_meV_per_atom": 0, "magnetic_order": "none"}, "notes_on_the_results": {"notes": ["Aligned by the mean electrostatic potential, HSE06's valence-band top lies 0.87 eV below r²SCAN's, and its conduction-band bottom 0.44 eV above r²SCAN's, whose gap is 6.55 eV with the supercell's settings. Unless it is said below, a deep level stays put while those edges move, so its depth changes by that edge's shift.", "The formation energies and levels are from single points in our DFT code with r²SCAN, at the same k-point, on the structures that VASP relaxed: the perfect cell's and the defect's at a charge of −1, and also as the trapped hole distorts it. The elements' energies are our DFT code's too, as the chemical potentials are. The structures, the spins, the orbitals that decide which states count and the relaxation that follows a capture are VASP's. So are r²SCAN's own gap and band edges above, and the energy by which the perfect crystal traps a carrier, which therefore compares only roughly with the energies here.", "At the level (0/−1) the hole is localised on a single O (one with 1 Li and 1 S neighbours). Its energy is taken from the orbital that it empties, in the distorted cell with that orbital filled, since r²SCAN would spread it out, and moves with the valence-band top from r²SCAN to HSE06. It isn't known whether the defect can turn positive, since no starting structure put a second hole into the first one's distortion.", "At a charge of −1, it has 6 O at 2.04 to 2.11 Å, where Mg had 6 O at 2.05 Å. At a charge of 0 the defect has the localised hole. 69% of its orbital is on one O, with 29% in all on two more O nearby. The first O's bond to S, of 1.42 Å, lengthens by 0.08 Å, and its bond to Li, of 2.06 Å, lengthens by 0.39 Å. The O moves 0.23 Å relative to those neighbours.", "At a charge of 0 the defect can capture an electron from the conduction-band bottom, which frees 5.79 eV. The atoms then move, by 2.6 amu^½ Å in mass-weighted distance, and give 1.57 eV to phonons, so the emission peaks at 4.21 eV. Of that relaxation, 0.46 eV is the correction for the cell's size, mostly for the ions' polarisation beyond it. The motion and its forces are only those within the cell. By the forces that set off that motion, the phonons' mean energy is 94 meV, and so the Huang–Rhys factor is 17. That makes the band 0.91 eV wide at half its height in the cold, and 0.93 eV at 300 K. The two states' parabolas cross 2.8 eV up, which is the classical barrier to capture without light. Any error in HSE06's gap passes into these energies. Stiff modes rule the phonons' mean energy, so the Huang–Rhys factor is a lower bound. The electron is taken from its band's edge, though by this method it first traps itself in this crystal, by 3.31 eV, which would lower the zero-phonon line by as much. In our tests in GaN, this method's emission peaks were 0.15 to 0.9 eV too low.", "By this method a hole also traps itself in the perfect crystal, by 1.07 eV, so no more than the rest of its depth binds it to the defect.", "O₂ is taken as no richer than at 1000 K and 1 bar, and all else is at 0 K. With the Fermi level less than 5.00 eV below the conduction-band bottom its energy is below zero, so it would form until it had pushed the Fermi level back.", "Only the nearest neighbours are listed, so longer bonds may be left out. HSE06 often makes so wide a gap too narrow, by a few tenths of an eV or, in the widest, by over 2 eV, so levels may lie further from one edge or both than is given, and one just inside the true gap may be missed. The edges' error also passes into the formation energies of charged states, and of those with a shallow or localised carrier."]}, "run_times": {"this_property": ["Our DFT code, r²SCAN single point, 4 runs: from 12 s (20 atoms, 40 k-points) to 96 s (60 atoms, 1 k-point) on 4 vCPUs (Intel Xeon), summing to 4.5 min.", "Our DFT code, HSE06 single point (20 atoms, 24 k-points): 55 s on 16 vCPUs (Intel Xeon).", "Our DFT code, r²SCAN single point with band energies (20 atoms, 72 k-points, bands at 4 k-points): 14 s on 4 vCPUs (AMD EPYC 9R45).", "Our DFT code, r²SCAN DFPT Γ-point phonons, permittivity and Born charges with their ground state (20 atoms, 40 k-points, further k-points of its own for the field's response): 4 s on one H100 GPU.", "pydefect, finite-size charge corrections, 16 runs: 2 to 5 s each on 4 vCPUs, summing to 40 s.", "Our DFT code, r²SCAN single point with band energies (20 atoms, 72 k-points, bands at 13 k-points): 1.7 min on 4 vCPUs (Intel Xeon).", "Its runs, timed or not, include those on the perfect crystal, and any on an element, but not those behind its hull of competing phases."]}}